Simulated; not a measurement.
{"formula": "CuAl2", "space_group": "I4/mcm", "property": "relaxed structure and ground state", "method": {"name": "LDA", "program": "dft", "in_general": "The crystal is relaxed with density functional theory in a plane-wave PAW code, using LDA, the local density approximation, with spin. DFT starts from a learned potential's guess (PET-MAD or PET-OMat) where that lies near the starting structure, and from the starting structure too where the guess goes far. A few collinear magnetic orders are tried wherever a moment survives, and the relaxation keeps the starting symmetry unless such an order lowers it. All this is at 0 K, for perfectly ordered crystals, without zero-point energy, spin–orbit coupling, a Hubbard U or long-range dispersion forces.", "caveats": ["Its PAW files were made for PBE, and in tests two programs' LDA formation energies typically differed by 0.01 eV per atom, and by 0.02 in oxides."]}, "structure": {"cell": {"a": 5.936, "c": 4.781}, "sites": [["Cu", "4a", 0, 0, 0.25], ["Al", "8h", 0.1595, 0.6595, 0]], "relaxed_in": "LDA", "starting_structure": "a measured one from the Crystallography Open Database", "before_relaxation": {"space_group": "I4/mcm", "cell": {"a": 6.067, "c": 4.877}, "sites": [["Cu", "4a", 0, 0, 0.25], ["Al", "8h", 0.1581, 0.6581, 0]]}}, "values": {"volume_Å3_per_atom": 14.04, "density_g_per_cm3": 4.63, "formation_energy_eV_per_atom": -0.189, "band_gap_eV": 0.0, "magnetic_order": "none"}, "measured": ["Measured at an unlisted temperature: a = 6.067 Å and c = 4.877 Å (Meetsma et al., Journal of Solid State Chemistry, 1989; COD 9012196). The relaxed volume is 6.2% smaller. In the measured cell, the relaxed fractional coordinates put every atom within 0.02 Å of its measured place."], "notes_on_the_results": {"notes": ["Relaxed CuAl₂: space group I4/mcm, 6 atoms in the primitive cell, 14.04 Å³ per atom, 4.63 g/cm³", "Neighbours: Cu has 2 Cu at 2.39 Å and 8 Al at 2.53 Å. Al has 4 Cu at 2.53 Å and 11 Al at 2.68 to 3.16 Å.", "Formation energy: −0.189 eV per atom, from fcc Cu (space group Fm-3m) and fcc Al (space group Fm-3m).", "Magnetism: no moments. No lower state came from starting with parallel spins.", "Band gap (LDA): none, so it is a metal. The density of states at the Fermi level, averaged over about 0.1 eV, is 0.34 per eV per atom."]}, "run_times": {"this_calculation": ["LDA single point, 5 runs (6 atoms): from 3 s to 5 s (both of those: 360 k-points, spin-polarised, light settings) on 4 vCPUs, summing to 20 s.", "LDA relaxation, 2 runs (6 atoms, 6 steps): 8 s (8×8×8 k-mesh) and 10 s (11×11×11 k-mesh) on 4 vCPUs (Intel Xeon).", "LDA single point with band energies (6 atoms, 8×8×8 k-mesh, bands at 248 k-points): 8 s on 4 vCPUs (Intel Xeon).", "Together these used 3.1 vCPU-minutes."]}}